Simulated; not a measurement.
{"formula": "BeSnAsP", "space_group": "Cc", "property": "Seebeck coefficient against doping and temperature", "of": {"carriers": "holes"}, "method": {"name": "Boltzmann equation at a constant relaxation time, on r²SCAN's bands with spin–orbit coupling", "program": "The DFT code and BoltzTraP2 26.3.1", "known_error": "In our tests on 18 doped crystals with gaps under 1 eV in r²SCAN, it missed 76 measured coefficients by 24 μV/K in the median, and nine in ten by under 100."}, "notes": ["BoltzTraP2 interpolated the bands from 606 k-points that symmetry leaves distinct, and misses further points near the edges by about 2 meV.", "Each mass is that of one parabolic band with as many holes and the same conductivity or Seebeck coefficient. Those are of the holes alone, and count the undoped crystal's own among them.", "The values without an axis are for grains of all orientations side by side. In so low a symmetry the axes are the conductivity's principal ones, which are found anew at each doping and temperature.", "While one sign of carrier conducts, the coefficient depends on how the relaxation time changes with energy, and not on its length. The second set of values has scattering in proportion to the density of states, which in doped crystals missed measurements by more, nearly always falling short, and sometimes had the wrong sign.", "Doping only moves the Fermi level in the static crystal's bands, which is crude at 10²¹ per cm³. Phonon drag and polarons are left out, and whether the crystal can be so doped or so heated isn't calculated."], "caution": "Some of these results are doubtful; see the notes after them.", "values": {"net_doping_per_cm3": [1e+18, 1e+19, 1e+20, 1e+21], "seebeck_coefficient_microvolt_per_K": {"300 K": [378, 202, 96, 37], "600 K": [522, 330, 172, 70], "900 K": [570, 411, 232, 101]}, "seebeck_coefficient_with_scattering_by_density_of_states_microvolt_per_K": {"300 K": [286, 114, 36, 15], "600 K": [408, 219, 83, 29], "900 K": [467, 294, 131, 45]}, "seebeck_coefficient_by_axis_microvolt_per_K": {"best conducting": {"300 K": [371, 192, 83, 30], "600 K": [502, 310, 153, 60], "900 K": [559, 387, 210, 88]}, "second": {"300 K": [391, 223, 120, 37], "600 K": [558, 366, 196, 72], "900 K": [575, 438, 252, 104]}, "third": {"300 K": [394, 219, 109, 47], "600 K": [551, 359, 196, 86], "900 K": [600, 445, 263, 120]}}, "conductivity_over_relaxation_time_1e18_per_ohm_m_s": {"300 K": [0.091, 0.84, 6.9, 56], "600 K": [0.074, 0.73, 6.6, 56], "900 K": [0.07, 0.66, 6.3, 55]}, "conductivity_over_relaxation_time_by_axis_1e18_per_ohm_m_s": {"best conducting": {"300 K": [0.19, 1.7, 12, 74], "600 K": [0.14, 1.3, 11, 73], "900 K": [0.12, 1.1, 9.9, 71]}, "second": {"300 K": [0.05, 0.47, 5.2, 56], "600 K": [0.051, 0.51, 5.4, 55], "900 K": [0.057, 0.54, 5.5, 54]}, "third": {"300 K": [0.034, 0.32, 3.2, 40], "600 K": [0.033, 0.33, 3.3, 40], "900 K": [0.036, 0.34, 3.5, 40]}}, "undoped_seebeck_coefficient_microvolt_per_K": {"600 K": 10, "900 K": 10}, "undoped_seebeck_coefficient_with_scattering_by_density_of_states_microvolt_per_K": {"600 K": 283, "900 K": 138}, "undoped_seebeck_coefficient_by_axis_microvolt_per_K": {"best conducting": {"600 K": 159, "900 K": 70}, "second": {"600 K": -322, "900 K": -175}, "third": {"600 K": 257, "900 K": 245}}, "undoped_conductivity_over_relaxation_time_1e18_per_ohm_m_s": {"600 K": 0.00046, "900 K": 0.021}, "undoped_conductivity_over_relaxation_time_by_axis_1e18_per_ohm_m_s": {"best conducting": {"600 K": 0.00071, "900 K": 0.03}, "second": {"600 K": 0.00047, "900 K": 0.022}, "third": {"600 K": 0.0002, "900 K": 0.0098}}, "undoped_carriers_of_each_sign_per_cm3": {"600 K": 3200000000000000.0, "900 K": 1.6e+17}, "fermi_level_below_the_valence_band_top_eV": {"300 K": [-0.04, 0.03, 0.14, 0.41], "600 K": [-0.16, -0.04, 0.11, 0.4], "900 K": [-0.31, -0.13, 0.07, 0.39]}, "conductivity_mass_in_electron_masses": {"300 K": [0.31, 0.33, 0.41, 0.5], "600 K": [0.38, 0.39, 0.43, 0.5], "900 K": [0.42, 0.43, 0.45, 0.51]}, "seebeck_mass_in_electron_masses": {"300 K": [0.41, 0.45, 0.74, 1.2], "600 K": [0.62, 0.65, 0.81, 1.2], "900 K": [0.8, 0.81, 0.9, 1.2]}, "highest_power_factor_over_relaxation_time_1e10_W_per_m_K2_s": {"300 K": 7.5, "600 K": 28, "900 K": 56}, "doping_at_that_power_factor_per_cm3": {"300 K": 1e+21, "600 K": 1e+21, "900 K": 1e+21}, "seebeck_coefficient_at_that_power_factor_microvolt_per_K": {"300 K": 37, "600 K": 70, "900 K": 101}, "with_a_coefficient_of_at_least_100_microvolt_per_K": {"highest_power_factor_over_relaxation_time_1e10_W_per_m_K2_s": {"300 K": 6.2, "600 K": 25}, "doping_at_that_power_factor_per_cm3": {"300 K": 9e+19, "600 K": 4e+20}, "seebeck_coefficient_at_that_power_factor_microvolt_per_K": {"300 K": 100, "600 K": 101}}, "gap_of_these_bands_eV": 0.96}, "structure": {"cell": {"a": 7.8, "b": 7.793, "c": 6.754, "beta": 125}, "sites": [["Be", "4a", 0, 0.1161, 0], ["Sn", "4a", 0.0118, 0.3711, 0.4994], ["As", "4a", 0.354, 0.152, 0.2493], ["P", "4a", 0.406, 0.4002, 0.7498]], "relaxed_in": "r²SCAN", "starting_structure": "a calculated one from the Open Quantum Materials Database"}, "ground_state": {"method": "r²SCAN", "program": "dft", "energy_above_hull_meV_per_atom": 5, "magnetic_order": "none"}, "notes_on_the_results": {"notes": ["The undoped crystal's own electrons and holes change the coefficient by 10 μV/K or more up to 10¹⁸ per cm³ at 900 K, and the second set's often at heavier doping and lower temperature too. Those values hang on the gap, and on giving electrons and holes the same relaxation time. r²SCAN usually makes a gap too narrow. HSE06 gives these bands a gap of 1.34 eV.", "The bands have a gap of 0.96 eV, against a gap of 1.01 eV without spin–orbit coupling.", "Within 0.3 eV of their top, the valence bands have maxima at Γ (one valley) and at Γ (one valley, 0.12 eV lower).", "The undoped values hang on the gap, and the coefficient above all on the assumption that electrons and holes have the same relaxation time. At 600 K they hold only for a perfect crystal, since a real one's defects can outnumber so few carriers. At 300 K the gap is too wide for the sums to give them.", "The highest power factor is sought among the dopings of 10¹⁷ to 10²¹ per cm³ that give the coefficient the carriers' own sign, and leave the Fermi level within 0.5 eV of the gap. At 300, 600 and 900 K it is still rising at one of those limits. At 300 and 600 K its coefficient is under 100 μV/K in size, so the carriers' own conduction of heat would leave a poor thermoelectric.", "The remaining notes are on the crystal's structure and ground state.", "At its size, the gap in r²SCAN is typically 20 to 40% too narrow, by our tests, and can be under half the real one."]}, "run_times": {"this_property": ["r²SCAN+SOC single point with band energies, 4 runs (8 atoms, 60 k-points): from 15 s (bands at 49 k-points) to 45 s (bands at 257 k-points) on 16 vCPUs (AMD EPYC), summing to 2.0 min.", "BoltzTraP2, band interpolation and Boltzmann transport (8 atoms, 16 bands, 606 irreducible k-points): 40 s on 4 vCPUs (AMD EPYC).", "BoltzTraP2, band interpolation and search for valleys (8 atoms, 16 bands, 606 irreducible k-points): 37 s on 4 vCPUs (AMD EPYC).", "Together these used 38 vCPU-minutes."]}}